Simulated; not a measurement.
{"formula": "MgAl2O4", "space_group": "Fd-3m", "property": "core-level shift in X-ray photoemission", "of": {"line": "Mg 2p", "reference": "magnesium, in space group 194"}, "method": {"name": "r²SCAN without spin–orbit coupling, with a core electron taken out of one atom in a supercell of 112 atoms, and the valence electrons relaxed (ΔSCF). Our own script subtracts the reference crystal's result", "program": "VASP 6.6.1, with our DFT code and pydefect 0.10.1 for a charged supercell's images", "known_error": "In our tests on 16 lines of oxides with a gap, 11 shifts were 0.4 to 1.5 eV above the measured ones, by 1.1 on average, and the others, which were Ti's and those of the narrow-gap Bi₂O₂Se, were up to 0.8 below them."}, "notes": ["The hole leaves the supercell charged. The screening part includes a correction of +0.70 eV for its periodic images, with the electrons' permittivity of 2.9 that our DFT code gives in r²SCAN.", "Where Mg is bonded to oxygen or fluorine, as here, its line is less sure than usual. In our tests on oxides, a second code's shifts differed from VASP's by 0.3 to 0.5 eV.", "Counted from the valence band's top, as the known error's measurements of such crystals are too, a shift tells as much of that top as of the atom's charge. Counted from the Fermi level, as most spectra are, the line would lie higher by up to that top's real distance from the conduction band. The top is r²SCAN's, whose error differs between kinds of state, so a small shift between two crystals with unlike tops may be the functional's.", "A positive shift is a higher binding energy than the reference's. The initial-state part is from the level's depth in the ground state, and the screening part is positive where the hole is screened less well than in the reference. Satellites, vibrations and surfaces are left out.", "The level's depth is from the crystal's own cell, and the screening part from two runs of the supercell with the same settings, with the hole and without. There the hole's atom is a species of its own, and the others may have softer PAW files.", "The reference was calculated at its measured structure.", "The remaining notes are on the crystal's structure and ground state.", "The gap in r²SCAN is typically 20 to 30% too narrow, by our tests."], "structure": {"origin_choice": 2, "cell": {"a": 8.085}, "sites": [["Mg", "8a", 0.125, 0.125, 0.125], ["Al", "16d", 0.5, 0.5, 0.5], ["O", "32e", 0.2636, 0.2636, 0.2636]], "relaxed_in": "r²SCAN", "starting_structure": "a measured one from the Crystallography Open Database"}, "values": {"binding_energy_from_the_valence_band_top_eV": 47.26, "binding_energy_shift_eV": -2.24, "initial_state_part_eV": -4.77, "screening_part_eV": 2.53, "counted_from": "the valence band's top", "reference_counted_from": "the Fermi level"}, "ground_state": {"method": "r²SCAN", "program": "our DFT code", "energy_above_hull_meV_per_atom": 0, "magnetic_order": "none"}, "run_times": {"this_property": ["Our DFT code, r²SCAN DFPT permittivity and Born charges with their ground state (14 atoms, 4×4×4 k-mesh, 4×4×4 k-mesh for the density and further k-points of its own for the field's response): 11 s on 4 vCPUs (AMD EPYC).", "pydefect, image-charge correction: 2 s on 4 vCPUs (AMD EPYC).", "Its runs, timed or not, include those on its reference."]}}